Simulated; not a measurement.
{"formula": "In3AlAs4", "space_group": "P-43m", "property": "self-trapping of a carrier as a small polaron", "of": {"carrier": "electron"}, "method": {"name": "r²SCAN+rVV10 supercell at one k-point, searched from several distortions in PBEsol, with the carrier's self-interaction avoided by taking its energy from an orbital of the distorted, neutral cell and its forces from a run with a twentieth of it", "program": "VASP 6.6.1, with our DFT code for the permittivities", "known_error": "In 34 cases in oxides and halides, of which only three were free holes, it agreed with measurement on whether a carrier traps itself."}, "notes": ["A starting distortion around a single atom was calculated for In, and for no other element."], "caution": "The crystal's structure or ground state is in some doubt; see the notes after the results.", "values": {"trapping_energy_eV": 0.0}, "structure": {"cell": {"a": 5.972}, "sites": [["In", "3c", 0, 0.5, 0.5], ["Al", "1a", 0, 0, 0], ["As", "4e", 0.2391, 0.2391, 0.2391]], "relaxed_in": "r²SCAN+rVV10", "starting_structure": "an ordered model of a disordered alloy, made by putting other elements into a structure from the Materials Project or the Crystallography Open Database and relaxing it with the learned potential PET-OMat"}, "ground_state": {"method": "r²SCAN+rVV10", "program": "our DFT code", "energy_above_hull_meV_per_atom": 8, "magnetic_order": "none"}, "notes_on_the_results": {"notes": ["The supercell has 48 atoms, and its images lie 10.3 Å apart. In that cell, at one mean-value k-point, away from Γ, VASP relaxed two starting distortions with PBEsol, in which none bound the electron, and then the likeliest of them with r²SCAN+rVV10. In r²SCAN+rVV10, at that k-point, the undistorted cell's lowest empty orbital is 50% on In and 45% on As, counting only what lies within spheres about the atoms, which would miss much of it if it is s-like.", "No self-trapped electron was found. From the likeliest starting structure it spread too far to count as localised in both functionals, even when the forces that it exerts on the atoms were artificially increased. So the trapping energy is given as 0. A large polaron, wider than the cell, isn't ruled out.", "The remaining notes are on the crystal's structure and ground state.", "At its size, the gap in r²SCAN+rVV10 is typically 20 to 40% too narrow, by our tests, and can be under half the real one."]}, "run_times": {"this_property": ["Our DFT code, r²SCAN single point, 2 runs (8 atoms): 5 s (54 k-points) and 7 s (256 k-points) on 4 vCPUs (AMD EPYC).", "Our DFT code, r²SCAN single point with band energies, 2 runs (8 atoms, 108 k-points): 5 s (bands at 3 k-points) and 12 s (bands at 51 k-points) on 4 vCPUs (AMD EPYC).", "Our DFT code, r²SCAN DFPT Γ-point phonons, permittivity and Born charges with their ground state (8 atoms, 256 k-points, 256-point k-mesh for the density and further k-points of its own for the field's response): 51 s on 16 vCPUs (AMD EPYC)."]}}